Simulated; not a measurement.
{"formula": "Gd2O2BrCl", "space_group": "P4mm", "property": "orbital make-up of the electronic states", "method": {"name": "r²SCAN+rVV10, with Löwdin's projections of the states", "program": "our DFT code", "known_error": "In our tests on 61 crystals, our DFT code and VASP agreed within 0.05 eV on a centre and 1 point on a share nine times in ten, but another choice of orbitals often changes a share by 10 to 60% of itself, and typically moves a centre by 0.1 eV, or by 0.3 for an early metal's d and 0.7 for a metal's p."}, "notes": ["Our DFT code projects the states on free atoms' orbitals, made orthogonal by Löwdin's method, and our own script averages over energy, so counts and shares are approximate.", "A shell's centre is the mean energy of the middle 80% of its filled states, over all its element's atoms, and its marks are the means around their 10% and 90% points. Its count includes its share of the bonds, so a formally empty shell has one too.", "What a shell has below the lowest energy that is counted, as in the 2s bands of N, O and F, is left out, so its count can be short.", "r²SCAN puts Gd's filled 4f states about 3 eV too high, and its empty ones too low.", "Energies are from the valence-band top, and states are counted down to −12 eV. A shell may have gaps between its marks, so its centre is a mean and needn't be a level. Weight in a distant band can pull a mark far out, and the centre too.", "The shares of the highest filled and the lowest empty state are means over any states that are degenerate with them. Those within 0.3 eV can differ, since a flatter band nearby can outweigh that state.", "The rest of the states lies in shells that aren't named, such as most elements' outer s, or in no orbital, as between the atoms. Most metals' empty p shells aren't projected on, so their neighbours' counts and shares take in part of that weight.", "The d shell of Gd is wide enough to take in part of the neighbours' states, so its weight in the filled states can be too high.", "These states are calculated without spin–orbit coupling, which would split Br 4p and Gd 4f.", "The remaining notes are on the crystal's structure and ground state.", "The gap in r²SCAN+rVV10 is typically 20 to 30% too narrow, by our tests.", "r²SCAN+rVV10 can choose the wrong magnetic order, or give one to a crystal that really has none."], "caution": "The crystal's structure or ground state is in some doubt; see the notes after the results.", "values": {"filled_shells": {"Gd 5d": {"electrons_per_atom": 1.2, "centre_eV": -2.31, "lower_mark_eV": -3.5, "upper_mark_eV": -0.9}, "Gd 4f": {"electrons_per_atom": 7.1, "centre_eV": -2.49, "lower_mark_eV": -2.8, "upper_mark_eV": -1.9}, "O 2p": {"electrons_per_atom": 4.8, "centre_eV": -1.68, "lower_mark_eV": -3.2, "upper_mark_eV": -0.4}, "Br 4p": {"electrons_per_atom": 5.4, "centre_eV": -1.57, "lower_mark_eV": -3.2, "upper_mark_eV": -0.4}, "Cl 3p": {"electrons_per_atom": 5.5, "centre_eV": -1.96, "lower_mark_eV": -3.4, "upper_mark_eV": -0.5}}, "shares_within_0.3_eV_of_the_valence_band_top_percent": {"O 2p": 54, "Br 4p": 22, "Cl 3p": 16, "Gd 4f": 4, "Gd 5d": 2, "the rest": 2}, "shares_within_0.3_eV_of_the_conduction_band_bottom_percent": {"Gd 4f": 95, "Gd 5d": 3, "the rest": 1}, "shares_of_the_highest_filled_state_percent": {"O 2p": 51, "Br 4p": 28, "Cl 3p": 16, "Gd 4f": 3, "Gd 5d": 1, "the rest": 2}, "shares_of_the_lowest_empty_state_percent": {"Gd 4f": 78, "Gd 5d": 16, "the rest": 6}}, "structure": {"cell": {"a": 3.906, "c": 7.246}, "sites": [["Gd", "1a", 0, 0, 0], ["Gd", "1b", 0.5, 0.5, 0.3192], ["O", "2c", 0.5, 0, 0.1623], ["Br", "1a", 0, 0, 0.5351], ["Cl", "1b", 0.5, 0.5, 0.8181]], "relaxed_in": "r²SCAN+rVV10", "starting_structure": "a calculated one from the Open Quantum Materials Database"}, "ground_state": {"method": "r²SCAN+rVV10", "program": "our DFT code", "energy_above_hull_meV_per_atom": 9, "magnetic_order": "ferrimagnetic"}, "notes_on_the_results": {"notes": ["The remaining notes are on the crystal's structure and ground state.", "The crystal's strongest bonds, judged by their lengths, formed layers before its relaxation, and now form a three-dimensional network.", "Its opposed Gd moments are equal, as in an antiferromagnet, and it counts as ferrimagnetic only because no symmetry relates their sites."]}, "run_times": {"this_property": ["Our DFT code, r²SCAN+rVV10 single point with density of states (6 atoms, 196 k-points, 1,568-point k-mesh for the density of states, spin-polarised): 31 s on 16 vCPUs (Intel Xeon)."]}}